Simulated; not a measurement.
{"title": "A matched pair for the selective deposition of HfO₂: HfCl₄, with hexyne as the inhibitor, on Ru(0001) and on HfO₂", "precursor": "HfCl₄ [hafnium tetrachloride]", "inhibitor": "hexyne [3-hexyne]", "co-reactant": "H₂O [water]", "series": ["Selective deposition: each precursor, after hexyne [3-hexyne], on two surfaces. The first is bare Ru(0001), and the second is amorphous HfO₂ with 6.7 OH per nm²", "Selective deposition: HfCl₄ [hafnium tetrachloride], after each inhibitor, on two surfaces. The first is bare Ru(0001), and the second is amorphous HfO₂ with 6.7 OH per nm²"], "method": "Plane-wave PAW DFT, on periodic slabs. Learned potentials quenched any glass and proposed the poses and paths, and r²SCAN+rVV10 refined the lowest, so it gives the structures, bond lengths and charges. The other functionals' energies are single points on those structures, with hybrids only where the slab has a gap. A lower pose or path may exist, and only a few sorts of first reaction were searched. On a layer those were up to three sorts at what is left of the surface, and one attack on the inhibitor.", "known_errors": "Such calculations failed our test of whether they predict a measured selectivity. A kinetic rule, which we fixed beforehand, turned their energies into a call of growth on one surface, on the other, or with no selectivity. It was right for 22 of 50 published cases (44%), where always saying “no selectivity” is right for 25. Of the 25 selective cases it got 6 and had 3 backwards, and it called 9 of the other 25 selective. Where all the functionals agreed it was right for 19 of 38. On 24 further cases it got 11, as does that same guess. This tests the slabs, the energies and that rule together, and says nothing of any one energy's accuracy. The simpler comparisons of rates that are given here weren't tested themselves, and neither they nor the methods' agreement should be read as a forecast of whether or where a film grows. Each surface is one small, ideal patch, which is taken to stay as it is. A rate is that of the most reactive site that was found, however scarce, so a face with few such sites can seem as reactive as one with many. Steps, grain boundaries, dirt, later reactions, the precursor's decomposition in the gas and the growth of nuclei are left out, so a ratio of first steps' rates isn't a film's selectivity. This method's transition states missed our check against measurements: r²SCAN+rVV10 put 18 of 19, mostly of small molecules on silicon and metals, lower against the gas than experiments do, and was off by 0.38 eV on average (76% of their mean size, or 3.7 decades in a rate at 250 °C), and rev-vdW-DF2 by 0.30 eV (59%). A second check judged r²SCAN+rVV10's mean errors by pass marks that we fixed beforehand. Its measurements are mostly of small molecules, and its desorptions mostly of weakly bound ones, near 200 K. The 55 free-energy barriers to desorption from metals were 22% off, mostly too high, which passes, but is no better than guessing one value for all (rev-vdW-DF2 was 30% off, mostly too low, and misses). Without Au and Ag r²SCAN+rVV10's error is 32%, which would miss. The 31 on bare oxides and graphite were 18% off, which passes (rev-vdW-DF2 was 29% off, and misses). The 20 prefactors of desorption were 1.5 decades off, mostly too high, which only just passes, but is no better than guessing one value for all. The 16 free-energy barriers to a first reaction on metals were 26% off, mostly too low, which misses (rev-vdW-DF2 was 26% off, mostly too low, and misses). The 14 free-energy barriers to a layer's decomposition on metals were 51% off, mostly too high, which misses, and is no better than guessing one value for all (rev-vdW-DF2 was 50% off, and misses). The worst was four times too high, in a perfect layer that left its fragments no free site, and 3 more layers gave no value. The 10 chances that a precursor reacts at a collision were 4.2 decades off, too high in 8, which misses, and is no better than guessing one value for all (rev-vdW-DF2 was 4.0 decades off, too high in 8, and misses). About half of those references are our estimates from the dose that saturates a face, whereas the calculation is for its best site. The 12 chances that H₂ or CH₄ reacts at a collision with a metal were 1.6 decades off, too high in 12, which passes (rev-vdW-DF2 was 1.0 decades off, too high in 10, and passes). The 43 full layers' densities were 27% off, which misses. On metals the outcome was right for 42 of 43 molecules that react on heating, and 18 of 27 that leave whole, which misses. Another 5 of its slowest cases hadn't ended. No rate was checked for a precursor of Mo, Ru or Hf, on a native oxide, or for any precursor on a layer.", "definitions": "Energies are electronic ones, in eV, with no zero-point term. A binding energy, a top and a reaction energy count from the surface and the molecule apart, and are negative where they lie lower. A reaction's top is its highest saddle, or what stands in for one, and its products may lie higher still. Its barrier is that top above the whole molecule's bound state, as it's given. No barrier was searched between that state and the gas or a path's start, so the desorption barrier is taken as the binding's size. A reaction's values are those of the site where its path was followed, and its product may lie lower at another. A table of the fastest reaction's rates takes each method's own fastest at each temperature. But on a layer each reaction's way in from the gas was followed too, and gives the top where it's the harder step. A layer's loss counts from the intact layer, with any co-reactant apart. It's that of one of the better-held molecules, so a weaker one may go sooner, and the last ones later. A method that has no value for it is given r²SCAN+rVV10's in the fates. Those and the uptakes are a freshly dosed layer's, before any co-reactant. A star marks what is bound to the surface, and ·H a molecule or ligand that has taken up a hydrogen.", "rates": {"about": "Rates are by transition-state theory, from each named method's energies on r²SCAN+rVV10's structures, with a value for each temperature. The spread is the range of the methods' logarithms. rev-vdW-DF2 and optB88-vdW are close kin, so their agreement shows little. Gases are ideal, with their translation, rigid rotation, symmetry number and spin. Calculated vibrations are r²SCAN+rVV10's harmonic ones, of the whole molecule and of the surface's light atoms that it engages. A small imaginary one counts as real, and any under 50 cm⁻¹ is raised to that. Vibrations from the clean face are r²SCAN+rVV10's harmonic ones for the same sort of state without the inhibitor, so they leave out any entropy that crowding takes. Estimated vibrations come from a rule of ours, which turns a gas's rigid motions into soft vibrations and is fitted to calculated ones, so their prefactors are only typical ones. On 919 calculated states, most of them outside that fit, it misses the free energy's thermal part by 12% on average (about 13-fold in a rate at 280 °C), and by far more with bulky ligands, so it's shifted to match a like calculated state where there is one. Every site is taken to cover 0.2 nm², to match the calculated one, to ignore its neighbours and to trap each molecule that strikes it while it's empty. Desorption follows from that by detailed balance. “At once” marks a constant over kT/h, about 10¹³ s⁻¹, where this theory fails and no spread is given. A reaction's rate is how fast an unreacted site is converted for good, if that were its only reaction. A product can fall back until its by-product leaves, or until a further step uses it up, which is assumed to take a second. Only the time that a site spends unreacted is counted, so a rate can exceed that step's. A layer's group that leaves as a molecule counts as lost only once it's in the gas. An H atom that splits off an arriving molecule on a metal is assumed not to return. The rate includes the wait for a molecule, so it can't exceed the collisions, and methods that all reach that limit may still differ on the barrier. Tunnelling, other conformers and a weakly bound molecule's free gliding are left out, so the spread isn't the whole error. These are single steps on an ideal face, and not rates of growth.", "celsius": [150, 250, 350], "pressures_Pa": {"precursor": 10, "inhibitor": 100, "co-reactant": 100}}, "surfaces": {"Ru(0001)": {"is": "bare Ru(0001)", "work_function_eV": {"r²SCAN+rVV10": 5.15}}, "HfO₂": {"is": "amorphous HfO₂ with 6.7 OH per nm²", "note": "This is one patch of 1.2 nm² of one glass, whose sites differ from each other and from other patches'.", "slab's_band_edges_from_the_vacuum_eV": {"r²SCAN+rVV10": {"highest_filled": -5.69, "lowest_empty": -1.4}, "HSE06-D3(BJ)": {"highest_filled": -6.39, "lowest_empty": -1.07}}}}, "precursor_on_the_clean_surfaces": {"Ru(0001)": {"whole_molecule": {"held_by": "4 bonds between its Hf and the face's Ru and 3 bonds between its Cl and the face's Ru", "shortest_distances_Å": {"its Hf to the face's Ru": 2.54, "its Cl to the face's Ru": 2.45}, "its_most_stretched_bond": "Hf–Cl, by 10%", "bader_charge_of_the_bound_molecule_e": -0.32, "binding_energy_eV": {"r²SCAN+rVV10": -2.91, "rev-vdW-DF2": -2.4, "optB88-vdW": -2.38, "spread": "0.53 eV (18%)"}, "vibrations": "calculated", "desorption": {"log10_prefactor_per_second_at_250_C": 17.1, "log10_rate_constant_per_second": {"r²SCAN+rVV10": [-16.3, -9.9, -5.6], "rev-vdW-DF2": [-10.2, -5.0, -1.4], "optB88-vdW": [-9.9, -4.7, -1.2], "spread": [6.4, 5.2, 4.4]}}}, "fastest_reaction_by_r²SCAN+rVV10_at_250_C": {"equation": "HfCl₄ → HfCl₃* + Cl*", "doubts": ["Some of these results are doubtful; see the notes after them."], "sort": "scission of its Hf–Cl bond", "lengths_at_its_top_Å": {"Hf–Cl, parting": 4.21}, "bader_charge_of_the_gas's_atoms_at_its_end_e": -0.28, "reaction_energy_eV": {"r²SCAN+rVV10": -2.92, "rev-vdW-DF2": -2.41, "optB88-vdW": -2.32, "spread": "0.60 eV (21%)"}, "vibrations": "calculated", "log10_prefactor_per_second_at_250_C": 12.7, "notes_on_the_results": {"doubts": ["By r²SCAN+rVV10 at 250 °C its product mostly falls back, so its rate rests on the assumed further step, and would be higher if that is quicker, as when its parts move apart on the metal or one of them desorbs.", "Its saddle is very loose, or another motion's."]}}}, "HfO₂": {"cell": "1.19 nm², 105 atoms before the gas, 1×1 k-points and 540 eV", "whole_molecule": {"held_by": "2 bonds between its Hf and the face's O, 1 bond between its Cl and the face's Hf and 2 hydrogen bonds between its Cl and the face's H", "shortest_distances_Å": {"its Hf to the face's O": 2.13, "its Cl to the face's Hf": 2.75, "its Cl to the face's H": 2.24}, "its_most_stretched_bond": "Hf–Cl, by 9%", "bader_charge_of_the_bound_molecule_e": -0.12, "binding_energy_eV": {"r²SCAN+rVV10": -2.85, "rev-vdW-DF2": -2.36, "optB88-vdW": -2.59, "HSE06-D3(BJ)": -3.03, "ωB97M-V": -3.01, "spread": "0.67 eV (24%)"}, "vibrations": "calculated", "desorption": {"log10_prefactor_per_second_at_250_C": 17.6, "log10_rate_constant_per_second": {"r²SCAN+rVV10": [-15.0, -8.7, -4.5], "rev-vdW-DF2": [-9.2, -4.1, -0.6], "optB88-vdW": [-11.9, -6.3, -2.5], "HSE06-D3(BJ)": [-17.2, -10.5, -6.0], "ωB97M-V": [-16.9, -10.3, -5.9], "spread": [8.0, 6.4, 5.4]}}}, "fastest_reaction_by_r²SCAN+rVV10_at_250_C": {"equation": "O–H* + HfCl₄ → O–HfCl₃* + HCl", "sort": "exchange of its Cl with the face's O–H", "lengths_at_its_top_Å": {"O–H, parting": 1.39, "H–Cl, forming": 1.43, "Hf–O, forming": 1.88}, "reaction_energy_with_the_by_product_in_the_gas_eV": {"r²SCAN+rVV10": -1.53, "rev-vdW-DF2": -1.23, "optB88-vdW": -1.38, "HSE06-D3(BJ)": -1.68, "ωB97M-V": -1.65, "spread": "0.45 eV (29%)"}, "desorption_barrier_of_the_by_product_eV": {"r²SCAN+rVV10": 0.39, "rev-vdW-DF2": 0.37, "optB88-vdW": 0.41, "HSE06-D3(BJ)": 0.42, "ωB97M-V": 0.34, "spread": "0.08 eV (21%)"}, "vibrations": "calculated", "log10_prefactor_per_second_at_250_C": 12.5}, "other_reactions": [{"equation": "HfCl₄ → HfCl₃* + Cl*", "r²SCAN+rVV10": {"reaction_energy_eV": -2.65}, "notes_on_the_results": {"doubts": ["At 250 °C its product mostly falls back."]}}]}}, "inhibitor_on_the_clean_surfaces": {"Ru(0001)": {"whole_molecule": {"held_by": "6 bonds between its C and the face's Ru", "shortest_distances_Å": {"its C to the face's Ru": 2.1}, "its_most_stretched_bond": "C–C, by 18%", "bader_charge_of_the_bound_molecule_e": -0.62, "binding_energy_eV": {"r²SCAN+rVV10": -3.57, "rev-vdW-DF2": -3.21, "optB88-vdW": -3.04, "spread": "0.53 eV (15%)"}, "vibrations": "calculated", "desorption": {"log10_prefactor_per_second_at_250_C": 18.8, "log10_rate_constant_per_second": {"r²SCAN+rVV10": [-23.7, -15.5, -10.0], "rev-vdW-DF2": [-19.3, -12.0, -7.1], "optB88-vdW": [-17.3, -10.4, -5.7], "spread": [6.4, 5.1, 4.3]}}}, "fastest_reaction_by_r²SCAN+rVV10_at_250_C": {"equation": "hexyne → C₆H₉* + H*, by C–H scission", "doubts": ["Some of these results are doubtful; see the notes after them."], "sort": "scission of one of its C–H bonds", "lengths_at_its_top_Å": {"C–H, parting": 1.59}, "bader_charge_of_the_gas's_atoms_at_its_end_e": -0.98, "reaction_energy_eV": {"r²SCAN+rVV10": -3.83, "rev-vdW-DF2": -3.44, "optB88-vdW": -3.21, "spread": "0.62 eV (16%)"}, "vibrations": "calculated", "log10_prefactor_per_second_at_250_C": 13.2, "notes_on_the_results": {"doubts": ["By r²SCAN+rVV10 at 250 °C its H could return within a second, so its rate holds only if that H is carried off.", "Its reaction energy is that of a lower form of the product, to which no way was calculated."]}}}, "HfO₂": {"cell": "1.19 nm², 105 atoms before the gas, 1×1 k-points and 540 eV", "whole_molecule": {"held_by": "no bond or hydrogen bond, going by distances", "shortest_distances_Å": {"its C to the face's Hf": 2.91}, "bader_charge_of_the_bound_molecule_e": 0.02, "binding_energy_eV": {"r²SCAN+rVV10": -0.95, "rev-vdW-DF2": -0.77, "optB88-vdW": -1.01, "HSE06-D3(BJ)": -1.05, "ωB97M-V": -1.04, "spread": "0.28 eV (29%)"}, "vibrations": "calculated", "desorption": {"log10_prefactor_per_second_at_250_C": 17.0, "log10_rate_constant_per_second": {"r²SCAN+rVV10": [6.9, 8.8, 10.1], "rev-vdW-DF2": [9.0, 10.6, 11.6], "optB88-vdW": [6.2, 8.3, 9.6], "HSE06-D3(BJ)": [5.7, 7.9, 9.3], "ωB97M-V": [5.9, 8.0, 9.4], "spread": [3.3, 2.7, 2.3]}}}, "fastest_reaction_by_r²SCAN+rVV10_at_250_C": {"equation": "O–H* + hexyne → O–(hexyne·H)*", "doubts": ["Some of these results are doubtful; see the notes after them."], "sort": "addition of the face's O–H across its C≡C bond", "lengths_at_its_top_Å": {"O–H, parting": 0.99, "O–H, forming": 1.73, "O–C, forming": 2.08}, "bader_charge_of_the_gas's_atoms_at_its_end_e": 0.55, "reaction_energy_eV": {"r²SCAN+rVV10": -1.93, "rev-vdW-DF2": -1.78, "optB88-vdW": -1.92, "HSE06-D3(BJ)": -2.05, "ωB97M-V": -1.83, "spread": "0.27 eV (14%)"}, "vibrations": "calculated", "log10_prefactor_per_second_at_250_C": 10.8, "notes_on_the_results": {"doubts": ["Its top is that of an earlier step, on the one way that DFT traced back from its path's start, and another way might be lower."]}}}}, "inhibitor_layers": {"Ru(0001)": {"form": "a layer of C₆H₉ from hexyne, held by C–Ru bonds (hexyne → C₆H₉* + ½ H₂)", "molecules_in_the_cell": 5, "molecules_per_nm2": 3.2, "height_Å": 4.8, "bonds_to_the_face": {"C–Ru": {"for_each_molecule": 6.4, "mean_Å": 2.18}}, "share_of_the_face_hidden_from_above": 0.94, "widest_opening_from_above_Å": 0.9, "widest_opening_with_one_missing_Å": 1.8, "energy_of_adding_the_first_eV": {"r²SCAN+rVV10": -3.16, "rev-vdW-DF2": -2.88, "optB88-vdW": -2.71, "spread": "0.45 eV (14%)"}, "loss_by_H₂O": {"equation": "C₆H₉* + H₂O → hexyne + OH*", "doubts": ["Some of these results are doubtful; see the notes after them."], "note": "In r²SCAN+rVV10 its top is crossed far faster than this, and the rate is set by the escape of what leaves.", "reaction_energy_with_the_by_product_adsorbed_eV": {"rev-vdW-DF2": -0.41, "optB88-vdW": -0.51}, "reaction_energy_with_the_by_product_in_the_gas_eV": {"r²SCAN+rVV10": 2.18, "rev-vdW-DF2": 2.01, "optB88-vdW": 1.82, "spread": "0.36 eV (17%)"}, "the_same_with_the_product_settled_to_a_lower_form_which_the_rates_do_not_use_eV": {"r²SCAN+rVV10": 1.91, "rev-vdW-DF2": 1.73, "optB88-vdW": 1.55, "spread": "0.36 eV (19%)"}, "vibrations": "calculated", "notes_on_the_results": {"doubts": ["A stretch of its way has no located saddle, and a higher one may lie there.", "The layer is crowded, in that its weakest molecule gains 1.7 eV less than a lone one in r²SCAN+rVV10. Any one molecule's loss can relieve that, so a fast loss may only thin the layer."]}}}, "HfO₂": {"no_layer": "No layer was built, since by r²SCAN+rVV10 the whole molecule leaves within a second even at 100 °C, and no reaction that was found would leave a lasting product within an hour at 1 kPa and up to 400 °C."}}, "precursor_on_a_full_layer": {"Ru(0001)": {"cell": "1.57 nm², with 175 atoms in the slab and its layer, 2×2 k-points and a cutoff of 510 eV", "not_searched": ["No attack on the inhibitor was searched, since none of the usual sorts suits it and this precursor."], "whole_molecule": {"held_by": "no bond or hydrogen bond, going by distances", "shortest_distances_Å": {"its Hf to an inhibitor's H": 2.84}, "height_of_its_Hf_above_the_undisturbed_layer's_highest_heavy_atom_Å": 2.5, "bader_charge_of_the_bound_molecule_e": -0.01, "binding_energy_eV": {"r²SCAN+rVV10": -0.49, "rev-vdW-DF2": -0.4, "optB88-vdW": -0.58, "spread": "0.18 eV (37%)"}, "vibrations": "estimated", "desorption": {"log10_prefactor_per_second_at_250_C": 16.5, "log10_rate_constant_per_second": {"r²SCAN+rVV10": [12.0, 12.9, "at once"], "rev-vdW-DF2": ["at once", "at once", "at once"], "optB88-vdW": [11.0, 12.0, 12.7]}}}, "fastest_reaction_by_r²SCAN+rVV10_at_250_C": {"equation": "HfCl₄ → HfCl₃* + Cl*", "doubts": ["Some of these results are doubtful; see the notes after them."], "sort": "scission of its Hf–Cl bond", "lengths_at_its_top_Å": {"Hf–Cl, parting": 3.2}, "reaction_energy_eV": {"r²SCAN+rVV10": 0.19, "rev-vdW-DF2": 0.46, "optB88-vdW": 0.21, "spread": "0.27 eV (142%)"}, "vibrations": "from the clean face and estimated", "log10_prefactor_per_second_at_250_C": 12.0, "notes_on_the_results": {"doubts": ["By r²SCAN+rVV10 at 250 °C its product mostly falls back, so its rate rests on the assumed further step, and would be higher if that is quicker.", "Its saddle wasn't followed down to the reactants and the products."]}}}}, "precursor_on_a_layer_with_one_molecule_missing": {"Ru(0001)": {"cell": "1.57 nm², with 160 atoms in the slab and its layer, 2×2 k-points and a cutoff of 510 eV", "doubts": ["Some of these results are doubtful; see the notes after them."], "not_searched": ["No attack on the inhibitor was searched, since none of the usual sorts suits it and this precursor."], "whole_molecule": {"held_by": "no bond or hydrogen bond, going by distances", "shortest_distances_Å": {"its Hf to an inhibitor's H": 3.23}, "height_of_its_Hf_above_the_undisturbed_layer's_highest_heavy_atom_Å": 2.5, "bader_charge_of_the_bound_molecule_e": 0.0, "binding_energy_eV": {"r²SCAN+rVV10": -0.44, "rev-vdW-DF2": -0.36, "optB88-vdW": -0.52, "spread": "0.16 eV (36%)"}, "vibrations": "estimated", "desorption": {"log10_rate_constant_per_second": {"r²SCAN+rVV10": [12.6, "at once", "at once"], "rev-vdW-DF2": ["at once", "at once", "at once"], "optB88-vdW": [11.5, 12.5, "at once"]}}}, "notes_on_the_results": {"doubts": ["The whole precursor also has a lower state between the inhibitors. In r²SCAN+rVV10 it lies at -1.06 eV from the gas, and a held structure on that way in at -0.39. The rates don't wait in it, and so may be too high where it's cool."]}}}, "comparison": {"about": "These are calculated steps on ideal slabs, and no forecast of whether or where a film grows, even where the methods agree. A rule that we built on such steps called 22 of 50 published cases of selective deposition rightly (44%), where always saying “no selectivity” gets 25. What follows comes from the same states as the rates above. The precursor's uptake is how often an empty site gains it for at least a second. Where the bound molecule stays that long, every collision is assumed to count, less any that a calculated saddle before that state turns back. Otherwise it's the collisions times the chance of its likeliest reaction that leaves its central atom there. It has a range where a product can fall back or carry that atom off, or where the whole molecule, if it ignored its neighbours, would fill most sites but leaves within a second, as the further step that uses that state up takes a second or no time. Where r²SCAN+rVV10 has a by-product leave within that second, its calculated exit is the further step, and gives no range. By our own criterion the inhibitor stays where a lone molecule takes the layer's form within 100 s at 100 Pa, and then can't return to the gas within a second. A form that loses an H to a metal, or an acidic one to a bare metallic nitride's N or a metal's adsorbed O (whose hop to the metal is assumed), stays instead unless it's over 0.2 eV uphill in free energy, with that H adsorbed or gone as H₂ at 0.1 Pa, and always where we lack the H's energy. The layer is then taken to be complete, unless heat removes one of its molecules, or takes one over the top of a scission on a metal (other than a β hydrogen's), within a second, which may only thin it, and the precursor then has no rate. Nor has it where a form that wouldn't last crosses such a top, or loses one of two fragments other than H, sooner than it returns to the gas. Otherwise, where no form stays the surface is taken to be clean, though a few molecules may still break there, and where only another form does, whose layer wasn't calculated, the precursor has no rate. A layer is full by our own cut-off on what a further molecule gains, and a missing molecule's site is as it was before the inhibitor came. Further bonds, cross-links and reactions of a molecule's leftover ligands are left out, and only a few sorts of loss were searched. A form that has given off a by-product is assumed not to return, though on a hydroxylated oxide it might, by taking a neighbouring OH's proton.", "the_inhibitor's_fate": {"Ru(0001)": {"note": "These leave out its decomposition, which has no calculated rate.", "r²SCAN+rVV10": ["stays unless it decomposes", "stays unless it decomposes", "stays unless it decomposes"], "rev-vdW-DF2": ["stays unless it decomposes", "stays unless it decomposes", "stays unless it decomposes"], "optB88-vdW": ["stays unless it decomposes", "stays unless it decomposes", "stays unless it decomposes"]}, "HfO₂": {"r²SCAN+rVV10": ["reacts too slowly to stay", "reacts too slowly to stay", "reacts too slowly to stay"], "rev-vdW-DF2": ["reacts too slowly to stay", "reacts too slowly to stay", "reacts too slowly to stay"], "optB88-vdW": ["reacts too slowly to stay", "reacts too slowly to stay", "reacts too slowly to stay"], "HSE06-D3(BJ)": ["reacts too slowly to stay", "reacts too slowly to stay", "reacts too slowly to stay"], "ωB97M-V": ["reacts too slowly to stay", "reacts too slowly to stay", "reacts too slowly to stay"]}}, "log10_of_the_precursor's_uptake_on_Ru(0001)_over_that_on_HfO₂": {"without the inhibitor": {"r²SCAN+rVV10": [0.0, 0.0, 0.0], "rev-vdW-DF2": [0.0, 0.0, 0.0], "optB88-vdW": [0.0, 0.0, 0.0], "spread": [0.0, 0.0, 0.0]}}, "at_250_C": {"the inhibitor": "By r²SCAN+rVV10, on Ru(0001) the inhibitor stays unless it decomposes, and on HfO₂ it reacts too slowly to stay. On Ru(0001) one more molecule would still lower the free energy, by about 0.1 eV, so a real layer may be denser, and may block better. On Ru(0001) no rate is given for the layer's loss by heat.", "without the inhibitor": "By r²SCAN+rVV10, on Ru(0001) the precursor binds by 2.9 eV and stays, and is assumed to be taken up at every collision, which is an upper limit, as any barrier on its way in is left out. On HfO₂ the precursor binds by 2.8 eV and stays, and is assumed to be taken up at every collision, which is an upper limit, as any barrier on its way in is left out. Its calculated uptake is within tenfold on the two by all 3 methods. It's over 1 s⁻¹ on both by all 3 methods."}}}